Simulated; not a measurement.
{"formula": "LiVS2", "space_group": "P-3m1", "property": "surface energy and work function", "of": {"face": "(1 0 -1 1)", "termination": "half a plane of Li, with S at 1.06 Å beneath it as cut"}, "method": {"name": "r²SCAN on a slab", "program": "dft", "known_error": "In our r²SCAN tests on four faces of Fe and Ni, work functions were 0.25 to 1.0 eV too low, and Fe's mean surface energy matched measurement; other magnets' are untested."}, "notes": ["The slab was started in the crystal's magnetic order, and no other was tried at the face.", "The surface stress is rough: in our test on one face of a metal, it went from 0.8 to 1.9 N/m with the mesh and the thickness.", "The moments are sizes, for each element's outermost atoms, however deep those lie. Each is within a sphere whose radius is about 0.4 of its atom's shortest bond, so a change in that bond at the face changes the value by that alone.", "The cut leaves half of one plane on each side, and a face that ends in a whole plane can have very different values.", "The cut breaks 12.7 Li–S (2.58 to 2.59 Å) and 8.5 V–S (2.43 Å) bonds per nm², for the two new faces together.", "The slab is bare and stoichiometric. A learned potential (PET-OMat) chose its cut and starting positions, from which r²SCAN relaxed it, with its middle held. A reconstruction may have been missed, and no other thickness was tried.", "The remaining notes are on the crystal's structure and ground state.", "r²SCAN can give a metal moments that are too large, or that the real one lacks, and can choose the wrong order."], "caution": "Some of these results are doubtful; see the notes after them.", "values": {"surface_energy_J_per_m2": 0.63, "work_function_eV": 4.37, "tensile_surface_stress_averaged_over_directions_N_per_m": 0.7, "outer_atoms_move_out_from_slab_middle_A": {"Li": -0.41}, "moment_within_spheres_of_topmost_atoms_μB": {"V": 1.26}, "their_moment_within_spheres_in_the_crystal_μB": {"V": 1.62}}, "structure": {"cell": {"a": 3.454, "c": 6.105}, "sites": [["Li", "1a", 0, 0, 0], ["V", "1b", 0, 0, 0.5], ["S", "2d", "1/3", "2/3", 0.2693]], "relaxed_in": "r²SCAN", "starting_structure": "a measured one from the Crystallography Open Database", "slab": {"atoms": 32, "thickness_A": 10.7, "surface_cell": {"a": 6.94, "b": 7.0, "gamma": 76.3}}}, "ground_state": {"method": "r²SCAN", "program": "dft", "energy_above_hull_meV_per_atom": 0, "magnetic_order": "antiferromagnetic", "kind_of_order_is_decided_in_this_method": false}, "notes_on_the_results": {"notes": ["Relaxed in a learned potential, the crystal itself gains a little by distorting, which may have lowered this surface energy by up to 0.05 J/m².", "The slab has a gap of 0.18 eV, at whose middle the Fermi level is taken.", "Another cut of this face gives 0.7 J/m², as the mean of its two sides.", "The remaining notes are on the crystal's structure and ground state.", "The magnetic order is undecided, since the states that were compared may fill their orbitals differently.", "In its magnetic order, a distortion strains the crystal by up to 1.0%, which is averaged out in the structure that is given.", "The ground state's bands, in r²SCAN, touch or overlap only slightly, and that functional can close a real gap."]}, "run_times": {"this_property": ["The learned potential PET-OMat, first guess at the structure, which DFT may not use (8 atoms): 11 s on 4 vCPUs (AMD EPYC).", "The learned potential PET-OMat, screening and relaxations of candidate slabs, 4 runs (at most 96 atoms): from 45 s (1 face) to 2.8 min (12 faces) on 16 vCPUs (AMD EPYC), summing to 5.8 min.", "r²SCAN relaxation in a fixed cell, 4 runs (spin-polarised, cell with vacuum): from 74 s (16 atoms, 66 k-points, 6 steps) to 4.2 min (32 atoms, 36 k-points, 6 steps) on 16 vCPUs (Intel Xeon), summing to 12 min.", "r²SCAN single point, 7 runs (spin-polarised): from 27 s (8 atoms, 1,584 k-points) to 3.4 min (32 atoms, 64 k-points, cell with vacuum) on 16 vCPUs (Intel Xeon), summing to 11 min.", "r²SCAN single point with band energies (32 atoms, 64 k-points, bands at 20 k-points, spin-polarised, cell with vacuum): 4.2 min on 16 vCPUs (Intel Xeon).", "Together these used 8.9 vCPU-hours.", "These runs were for 4 cuts of its faces together."]}}